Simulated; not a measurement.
{"formula": "Sb2Se2S", "space_group": "R3m", "property": "band gap", "method": {"name": "HSE06, without phonons or spin–orbit coupling, but for the values that name the coupling", "program": "dft"}, "notes": ["The change that spin–orbit coupling makes to the gap is from HSE06 made self-consistent with it.", "In our tests on 16 gaps under 4 eV, HSE06 with the coupling was 0.2 eV narrower than measured on average, and it can be 1 eV narrower in an ionic crystal."], "caution": "The crystal's structure or ground state is in some doubt; see the notes after the results.", "structure": {"cell": {"a": 3.983, "c": 28.615}, "sites": [["Sb", "3a", 0, 0, 0], ["Sb", "3a", 0, 0, 0.2004], ["Se", "3a", 0, 0, 0.388], ["Se", "3a", 0, 0, 0.5997], ["S", "3a", 0, 0, 0.8189]], "relaxed_in": "r²SCAN+rVV10", "starting_structure": "a calculated one from the Alexandria database"}, "values": {"band_gap_eV": 0.69, "gap_type": "direct", "valence_top_at": "Γ", "conduction_bottom_at": "Γ", "least_direct_gap_eV": 0.69, "band_gap_with_spin_orbit_eV": 0.55, "least_direct_gap_with_spin_orbit_eV": 0.55}, "measured": ["Measured on Sb2Se2S (alloy, Pnma): band gap 1.25 eV (nanostructure, optical absorption)."], "ground_state": {"method": "r²SCAN+rVV10", "program": "dft", "energy_above_hull_meV_per_atom": 47, "band_gap_eV": 0.52, "band_gap_with_spin_orbit_eV": 0.39, "magnetic_order": "none"}, "notes_on_the_results": {"notes": ["The remaining notes are on the crystal's structure and ground state.", "Another structure of this formula, one from OQMD in space group R-3m, lies 23 meV per atom below the crystal."], "on_the_method": {"known_error": "In our tests on 27 semiconductors to which it gave under 1 eV, HSE06 missed the measured gap by 0.2 eV on average."}}, "run_times": {"this_property": ["HSE06 single point with band energies, 2 runs (5 atoms): 12 s (49 k-points, bands at 2 k-points) and 20 s (121 k-points, bands at 5 k-points) on 16 vCPUs (AMD EPYC).", "HSE06+SOC single point with band energies (5 atoms, 49 k-points, bands at 2 k-points): 82 s on 16 vCPUs (AMD EPYC).", "Together these used 30 vCPU-minutes."]}}